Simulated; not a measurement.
{"formula": "K2SmP2S7", "space_group": "C2", "property": "piezoelectric response", "method": {"name": "r²SCAN+rVV10, from the Berry phases and stresses of strained cells, the Born charges and the vibrations at Γ, at 0 K, with the response to a field in r²SCAN", "program": "our DFT code", "known_error": "In our tests of r²SCAN on three crystals like wurtzite, d₃₃ was 2 to 20% from the measured one, and a soft crystal's coefficients, or those whose electrons' and atoms' parts largely cancel, can be much further off; none of those tests used our PAW files with 4f in the core."}, "notes": ["The coefficients are the independent ones of one domain, in Voigt's notation, with x along a and y in the plane of a and b. e is for a held strain, and d for a free crystal. Both change sign in the inverted crystal.", "The remaining notes are on the crystal's structure and ground state.", "Sm is calculated as trivalent, with its 4f electrons held in the core, so their moment and levels are left out. Its PAW file is pslibrary's, regenerated with an added f projector that was set by agreement with VASP.", "Sm's empty 4f level may really lie below the conduction band, and narrow the gap.", "The gap in r²SCAN+rVV10 is usually too narrow, unless a real 4f level lies inside it."], "caution": "Some of these results are doubtful; see the notes after them.", "values": {"largest_longitudinal_e_C_per_m2": 0.16, "largest_longitudinal_d_pC_per_N": 3.5, "largest_shear_d_pC_per_N": null, "size_of_hydrostatic_d_pC_per_N": null, "largest_longitudinal_g_mV_m_per_N": 44.0, "largest_thickness_coupling_k2_percent": 0.6, "largest_shear_thickness_coupling_k2_percent": 0.7, "largest_clamped_film_e31f_C_per_m2": 0.1, "largest_harvesting_figure_GPa": 0.11, "e_C_per_m2": {"e14": 0.0, "e16": -0.09, "e21": -0.02, "e22": -0.16, "e23": 0.07, "e25": -0.01, "e34": 0.0, "e36": 0.02}, "d_pC_per_N": null, "elastic_constants_GPa": {"C11": 61.2, "C12": 12.7, "C13": 7.0, "C22": 52.7, "C23": 8.7, "C33": 29.4, "C44": 1.0, "C55": 2.8, "C66": 14.6, "C15": 3.8, "C25": 2.9, "C35": 3.8, "C46": 0.7}}, "structure": {"cell": {"a": 22.51, "b": 6.695, "c": 8.484, "beta": 78.05}, "sites": [["K", "4c", 0.0263, 0, 0.2248], ["K", "4c", 0.1942, -0.0314, 0.637], ["Sm", "4c", 0.1558, 0.4847, 0.0482], ["P", "4c", 0.0304, 0.4971, 0.8796], ["P", "4c", 0.2004, 0.03, 0.226], ["S", "4c", 0.024, 0.4942, 0.279], ["S", "4c", 0.0819, 0.2483, 0.8832], ["S", "4c", 0.0821, 0.7446, 0.888], ["S", "4c", 0.2173, 0.4868, 0.7152], ["S", "4c", 0.1447, 0.7919, 0.2926], ["S", "4c", 0.1591, 0.276, 0.3401], ["S", "4c", 0.2166, 0.0917, 0.9824]], "relaxed_in": "r²SCAN+rVV10", "starting_structure": "a calculated one from the Materials Project"}, "ground_state": {"method": "r²SCAN+rVV10", "program": "our DFT code", "energy_above_hull_meV_per_atom": 0, "magnetic_order_without_4f_moments": "none"}, "notes_on_the_results": {"notes": ["Strain coefficients, for a free crystal, as calculated but too unsure to count: d₁₄ = 1.7, d₁₆ = −6.0, d₂₁ = 0.3, d₂₂ = −3.5, d₂₃ = 4.2, d₂₅ = −7.1, d₃₄ = 2.5 and d₃₆ = 1.4 pC/N.", "The longitudinal e is largest in size along b, at −0.16 C/m². Of that, +0.01 comes from the electrons with the atoms held, and −0.17 from the atoms' shifts, to which the vibration at 101 cm⁻¹ (41% K, 39% S and 16% Sm, by kinetic energy) gives −0.09.", "A plate's most nearly longitudinal thickness vibration has a coupling k² of up to 0.6%, with the plate's normal along b. Along it, the static permittivity with the cell held is 8.8, and the stiffness against stretching is 53 GPa. A shear thickness vibration's k² is up to 0.7%, with the normal along (x, y, z) = (−0.92, 0.00, 0.39). Its motion is along (x, y, z) = (0.00, 1.00, 0.00), with an e of 0.08 C/m² in size and a stiffness at zero field of 12.0 GPa. The static permittivity along that normal is 9.1.", "In a film that its substrate holds in the plane, the transverse coefficient e₃₁,f, which is the charge on its faces for a stretch in the plane, is up to 0.10 C/m² in size, with the film's normal along b. With that normal, e₃₁,f is +0.10 C/m² for a stretch along (x, y, z) = (−0.05, 0.00, 1.00), against +0.02 for one across that. Of the +0.10, −0.06 comes from the electrons with the atoms held, and +0.16 from the atoms' shifts, to which the vibration at 118 cm⁻¹ (49% S and 36% K, by kinetic energy) gives +0.12. The harvesting figure e₃₁,f²/ε is up to 0.11 GPa, with the normal along b, where the film's relative permittivity is 8.9.", "The strain coefficients d are too unsure to count one by one, since together they would change by more than a quarter with C₁₁, C₂₂, … C₆₆ each 1 GPa stiffer and the vibrations stiffer by their likely error. Most of that change comes from the elastic constants. So stiffened, the largest shear coefficient would be 5.3 pC/N. The largest longitudinal d is less sensitive, and is 3.5 pC/N in size, with the field along (x, y, z) = (0.46, 0.88, 0.07). A plate's largest voltage coefficient g is less sensitive, and is 44.0 mV m/N in size, with the field along (x, y, z) = (0.36, 0.93, 0.07). The hydrostatic coefficient is too unsure to count as a result, since a small error in the forces would change it by more than a quarter. For a field along the polar axis, in whichever sense gives the larger result, the least of the three principal strain coefficients is −3.5 pC/N.", "Those oversensitive figures came out as follows: the largest shear coefficient 8.1 pC/N and the hydrostatic coefficient 1.1 pC/N.", "The remaining notes are on the crystal's structure and ground state.", "The crystal's relaxation moved far from the starting structure."]}, "run_times": {"this_property": ["Our DFT code, r²SCAN+rVV10 finite-difference Γ-point phonons with their ground state (24 atoms, 36 k-points): 95 min on 16 vCPUs (Intel Xeon).", "Our DFT code, r²SCAN DFPT permittivity and Born charges with their ground state (24 atoms, 36 k-points, 240-point k-mesh for the field's response in a reduced basis): 17 min on 16 vCPUs (Intel Xeon).", "Our DFT code, r²SCAN+rVV10 single point with Berry-phase polarisation, 9 runs (24 atoms, 48 k-points): 14 to 65 s each on 16 vCPUs, summing to 5.3 min.", "Together these used 31 vCPU-hours."]}}